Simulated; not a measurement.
{"formula": "Cs4AgI3", "space_group": "Cmmm", "property": "electric field gradients and quadrupole couplings", "method": {"name": "r²SCAN+rVV10", "program": "dft", "known_error": "In our tests on 74 crystals, 83 quadrupole couplings of various elements lay typically 10% from the measured ones, and within 25% four times in five, though small ones can be far off."}, "notes": ["The gradients are for atoms at rest. Vzz is the tensor's principal value of largest size. A coupling is the size of eQVzz/h, for the isotope's tabulated quadrupole moment Q (Stone, IAEA, INDC(NDS)-0833, 2021). A site's number counts its element's sites in the structure's order.", "Spin–orbit coupling is left out, which can move the gradients at and beside I. In our tests it moved some heavy elements' by next to nothing, and Bi's in Bi₂Se₃ by over half.", "The remaining notes are on the crystal's structure and ground state.", "r²SCAN+rVV10 puts Cu's and Ag's filled d levels too high, so such a compound's gap is typically 1 to 2 eV too narrow, and can close."], "structure": {"cell": {"a": 10.826, "b": 15.268, "c": 5.387}, "sites": [["Cs", "4g", 0.2535, 0, 0], ["Cs", "4j", 0, 0.2522, 0.5], ["Ag", "2c", 0.5, 0, 0.5], ["I", "2d", 0, 0, 0.5], ["I", "4e", 0.25, 0.25, 0]], "relaxed_in": "r²SCAN+rVV10", "starting_structure": "a calculated one from the Alexandria database"}, "values": {"sites": {"Cs1": {"Vzz_1e21_V_per_m2": -1.46, "asymmetry": 0.18, "isotope": "133Cs", "quadrupole_coupling_size_MHz": 0.121, "highest_NQR_line_MHz": 0.026}, "Cs2": {"Vzz_1e21_V_per_m2": 1.52, "asymmetry": 0.11, "isotope": "133Cs", "quadrupole_coupling_size_MHz": 0.126, "highest_NQR_line_MHz": 0.027}, "Ag": {"Vzz_1e21_V_per_m2": -0.046, "asymmetry": 0.77}, "I1": {"Vzz_1e21_V_per_m2": 0.38, "asymmetry": 0.76, "Vzz_axis": "along a", "isotope": "127I", "quadrupole_coupling_size_MHz": 6.32, "highest_NQR_line_MHz": 1.74}, "I2": {"Vzz_1e21_V_per_m2": 0.33, "asymmetry": 0.39, "Vzz_axis": "at 43° to its shortest bond (to Cs)", "isotope": "127I", "quadrupole_coupling_size_MHz": 5.53, "highest_NQR_line_MHz": 1.61}}}, "ground_state": {"method": "r²SCAN+rVV10", "program": "dft", "energy_above_hull_meV_per_atom": 94, "magnetic_order": "none"}, "notes_on_the_results": {"notes": ["By Löwdin's projections, I1's p orbital along the axis of Vzz holds 1.80 electrons, and the two across it 1.80 each on average; I2's p orbital along the axis of Vzz holds 1.79 electrons, and the two across it 1.80 each on average. These counts move charge from anions to cations, so they compare only between sites with like neighbours, and to about 0.03 electron. In our tests an imbalance of under 0.2 electron followed the gradient poorly."]}, "run_times": {"this_property": ["r²SCAN+rVV10 single point with electric field gradients (8 atoms, 96 k-points): 35 s on 4 vCPUs (Intel Xeon).", "r²SCAN+rVV10 single point (8 atoms, 96 k-points): 44 s on 4 vCPUs (Intel Xeon).", "Together these used 5.3 vCPU-minutes."]}}